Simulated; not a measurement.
{"material": "amorphous Al₇₂B₂₀Ti₈ oxide", "family": "silicate glasses and oxynitrides", "design": {"base": "Al", "second": "B", "second_percent": 20, "third": "Ti", "third_percent": 8, "fourth": null, "fourth_percent": 0, "nitrogen": 0}, "nominal_atomic_percent": {"Al": 28.35, "B": 7.87, "O": 60.63, "Ti": 3.15}, "method": "One cell of this glass, which learned potentials quenched from the melt and DFT then relaxed. One cell's values scatter about the glass's. Springs kept the hot anions from pairing. So fast a quench leaves more disorder than a real glass has, and the composition may really crystallise or unmix. VASP then calculated the cells in r²SCAN+rVV10 at one k-point, without spin. A cell counts as relaxed if no force is over 0.15 eV/Å. A learned potential proposes how the ions follow a strain or a field, and directions in which it slides are pinned. That can leave one cell's modulus a fifth too high. The moduli are Voigt's averages, an upper bound. Neighbours are counted within 1.32 times the cation's usual distance to its three nearest anions, and their means are over the cations. The mean bond length averages each kind of bond's median. The formation energy is from the elements' crystals and molecules, whose runs had their own cutoff and k-meshes, with no correction. The electrons' responses are plain r²SCAN's. The spectrum is of independent electrons on a finer mesh, with the empty bands raised by HSE06's shift. Tauc's line is fitted where α is 30,000 to 200,000 per cm, and no gap is given where it ends well below the cells' lowest transitions. The index is at 633 nm, from ε∞ in a finite field, with that spectrum's dispersion.", "check_against_measurements": {"summary": "Against measurements on dense films and bulk glasses of oxides and oxynitrides, this method's mean error, and its root-mean-square error in a change, were: density 1% low and 5% (45 cases); Young's modulus 18% low and 21% (29 cases); index 1% high and 3% (34 cases); dielectric constant κ 3% low and 37% (76 cases); Tauc gap 13% low and 23% (31 cases, and 1 with no value). Over amorphous materials of all sorts, they were 1% high and 2% for 50 bond lengths, and 1% high and 13% for 53 coordination numbers. No formation energy or thermal conductivity was compared.", "properties": {"density": {"bar": "met", "least_change_taken_as_resolved": "12%"}, "Young's modulus": {"bar": "missed, with an error in a change of 21% (23% among films), against a bar of 11% and 64% for predicting no change", "least_change_taken_as_resolved": "26%"}, "refractive index": {"bar": "missed, with an error in a change of 4.1% among films, against a bar of 3.5% and 19% for predicting no change", "least_change_taken_as_resolved": "7%"}, "dielectric constant κ": {"bar": "missed, with an error in a change of 37% (45% among films), against a bar of 15% and 90% for predicting no change", "least_change_taken_as_resolved": "45%"}, "Tauc gap": {"bar": "missed, with an error in a change of 23%, against a bar of 9% and 39% for predicting no change", "least_change_taken_as_resolved": "26%"}, "mean bond length": {"bar": "missed, with an error in a change of 2.7% among films, against a bar of 2% and 22% for predicting no change", "least_change_taken_as_resolved": "4%"}, "mean coordination number": {"bar": "missed, with an error in a change of 13% (15% among films), against a bar of 10% and 69% for predicting no change", "least_change_taken_as_resolved": "17%"}}}, "atoms_in_the_cell": {"Al": 28, "B": 8, "O": 60, "Ti": 3}, "density_g_per_cm3": 3.092, "youngs_modulus_gpa": 157.026, "mean_coordination": 4.487, "mean_bond_length_angstrom": 1.767, "formation_energy_ev_per_atom": -3.066, "static_dielectric_constant": 8.539, "refractive_index": 1.721, "tauc_gap_ev": 3.664, "bulk_modulus_gpa": 130.677, "shear_modulus_gpa": 60.407, "electronic_dielectric_constant": 2.902, "hse06_gap_between_levels_at_gamma_ev": 3.753, "failures": [], "structure_from_the_learned_potential": {"cubic_cell_side_angstrom": 10.147, "positions_angstrom": {"Al": [[3.762, 1.094, 3.535], [6.644, 3.063, 6.611], [9.855, 2.012, 0.758], [5.166, 0.068, 7.217], [5.121, 5.399, 0.715], [1.91, 8.589, 3.033], [7.791, 3.901, 9.015], [0.557, 5.209, 8.949], [2.347, 3.604, 4.633], [8.898, 9.3, 4.126], [7.577, 6.401, 10.04], [7.29, 1.132, 9.174], [2.72, 7.155, 0.147], [0.781, 6.51, 4.219], [6.73, 7.373, 2.666], [4.924, 7.047, 8.114], [7.503, 8.355, 7.768], [0.991, 4.376, 1.937], [9.098, 2.61, 3.715], [9.044, 4.853, 6.082], [10.118, 8.028, 9.114], [3.932, 6.177, 3.338], [3.283, 2.171, 6.749], [8.431, 9.351, 1.142], [3.715, 4.464, 8.072], [2.554, 9.34, 8.169], [2.664, 3.045, 0.013], [5.884, 7.439, 5.569]], "B": [[0.741, 9.341, 6.08], [1.459, 4.598, 6.652], [4.514, 0.58, 9.843], [0.541, 1.199, 4.604], [4.857, 4.789, 5.706], [7.135, 0.948, 5.493], [9.053, 7.596, 6.247], [4.052, 3.708, 2.266]], "O": [[8.974, 5.3, 9.48], [3.224, 0.123, 9.734], [8.727, 7.975, 0.092], [1.972, 8.375, 1.265], [6.126, 4.291, 5.142], [9.572, 8.93, 5.827], [0.149, 4.538, 7.3], [3.512, 7.945, 8.824], [4.001, 3.812, 0.842], [4.816, 1.372, 0.716], [1.549, 8.642, 6.864], [9.175, 7.575, 7.703], [1.369, 4.293, 0.141], [7.37, 9.939, 4.893], [1.134, 6.791, 9.518], [4.587, 2.515, 2.801], [9.584, 0.793, 3.851], [5.078, 6.103, 6.459], [8.712, 2.371, 9.65], [3.676, 6.412, 1.438], [5.269, 0.183, 3.181], [3.289, 2.814, 8.578], [4.43, 5.632, 9.142], [7.906, 2.069, 5.574], [2.609, 3.899, 2.784], [0.298, 8.327, 3.662], [3.453, 0.44, 7.182], [6.651, 2.574, 8.362], [6.618, 7.17, 8.677], [7.252, 0.477, 0.783], [9.861, 3.117, 2.104], [0.525, 5.803, 2.669], [6.707, 4.751, 0.051], [2.242, 5.307, 7.645], [4.662, 3.723, 6.753], [0.766, 2.51, 4.379], [5.363, 8.525, 6.887], [7.916, 8.706, 2.702], [9.888, 0.233, 1.147], [7.572, 7.639, 6.064], [8.69, 4.151, 4.493], [7.821, 9.986, 8.134], [1.325, 5.059, 5.234], [1.526, 1.855, 0.591], [1.137, 0.398, 5.525], [5.402, 7.293, 3.882], [7.379, 2.563, 2.853], [2.435, 0.143, 2.805], [5.891, 1.232, 6.151], [7.733, 4.414, 7.193], [6.263, 6.973, 1.057], [5.1, 4.807, 2.59], [7.585, 5.915, 3.074], [2.572, 7.219, 3.894], [3.819, 4.917, 4.769], [9.565, 6.522, 5.521], [5.476, 0.275, 8.933], [2.008, 3.29, 6.433], [1.005, 9.474, 9.19], [3.357, 2.007, 4.948]], "Ti": [[6.976, 4.355, 3.516], [6.052, 1.328, 2.106], [1.647, 10.124, 0.723]]}}, "structure_relaxed_by_dft": {"cubic_cell_side_angstrom": 10.147, "positions_angstrom": {"Al": [[3.757, 1.095, 3.538], [6.643, 3.073, 6.609], [9.852, 2.016, 0.757], [5.185, 0.073, 7.218], [5.127, 5.397, 0.721], [1.903, 8.589, 3.029], [7.794, 3.907, 9.012], [0.561, 5.201, 8.959], [2.341, 3.599, 4.641], [8.903, 9.301, 4.12], [7.577, 6.399, 10.043], [7.283, 1.139, 9.168], [2.719, 7.148, 0.15], [0.781, 6.507, 4.216], [6.718, 7.39, 2.666], [4.926, 7.041, 8.117], [7.495, 8.352, 7.755], [0.993, 4.372, 1.942], [9.093, 2.611, 3.725], [9.049, 4.86, 6.083], [10.11, 8.013, 9.121], [3.928, 6.176, 3.336], [3.292, 2.165, 6.756], [8.418, 9.357, 1.136], [3.726, 4.459, 8.081], [2.558, 9.331, 8.161], [2.677, 3.03, 0.028], [5.887, 7.443, 5.566]], "B": [[0.752, 9.34, 6.075], [1.462, 4.596, 6.658], [4.496, 0.581, 9.848], [0.547, 1.203, 4.6], [4.854, 4.791, 5.706], [7.151, 0.955, 5.49], [9.06, 7.6, 6.243], [4.062, 3.708, 2.278]], "O": [[8.976, 5.304, 9.481], [3.205, 0.117, 9.715], [8.716, 7.975, 0.094], [1.976, 8.379, 1.26], [6.127, 4.291, 5.14], [9.577, 8.933, 5.823], [0.149, 4.537, 7.308], [3.515, 7.936, 8.827], [4.014, 3.811, 0.85], [4.771, 1.353, 0.747], [1.568, 8.632, 6.848], [9.175, 7.585, 7.703], [1.377, 4.282, 0.15], [7.381, 9.944, 4.89], [1.132, 6.785, 9.527], [4.597, 2.515, 2.817], [9.587, 0.798, 3.842], [5.076, 6.109, 6.456], [8.708, 2.376, 9.648], [3.676, 6.407, 1.439], [5.271, 0.186, 3.195], [3.3, 2.805, 8.585], [4.443, 5.626, 9.147], [7.919, 2.083, 5.566], [2.609, 3.893, 2.789], [0.292, 8.327, 3.654], [3.464, 0.433, 7.176], [6.649, 2.586, 8.358], [6.623, 7.164, 8.676], [7.239, 0.487, 0.777], [9.86, 3.116, 2.106], [0.525, 5.8, 2.666], [6.712, 4.748, 0.059], [2.251, 5.302, 7.658], [4.669, 3.723, 6.756], [0.764, 2.522, 4.385], [5.382, 8.527, 6.894], [7.909, 8.716, 2.698], [9.879, 0.233, 1.132], [7.575, 7.633, 6.05], [8.689, 4.161, 4.492], [7.791, 9.992, 8.114], [1.325, 5.057, 5.234], [1.523, 1.848, 0.593], [1.144, 0.404, 5.525], [5.392, 7.296, 3.883], [7.378, 2.571, 2.855], [2.436, 0.142, 2.804], [5.903, 1.245, 6.151], [7.734, 4.423, 7.19], [6.261, 6.972, 1.058], [5.108, 4.814, 2.602], [7.582, 5.941, 3.087], [2.566, 7.214, 3.887], [3.815, 4.914, 4.768], [9.579, 6.52, 5.523], [5.467, 0.299, 8.937], [2.013, 3.285, 6.445], [0.999, 9.459, 9.177], [3.353, 2.01, 4.949]], "Ti": [[6.985, 4.37, 3.517], [6.05, 1.33, 2.113], [1.635, 10.119, 0.705]]}}, "run_times": ["melt and quench on the learned potential PET-MAD-S 1.6 (with VASP's single points, to correct its pressure), 6 runs (99 to 102 atoms): 7,430 to 9,478 s each on 4 vCPUs (AMD EPYC).", "r²SCAN+rVV10 relaxation in VASP, 6 runs (99 to 102 atoms): 229 to 487 s each on 16 vCPUs (AMD EPYC, Intel Xeon).", "r²SCAN response to a field in VASP, 4 runs (99 atoms): 725 to 1,051 s each on 16 vCPUs (AMD EPYC, Intel Xeon).", "r²SCAN+rVV10 force constants in VASP, 4 runs (99 atoms): 498 to 594 s each on 16 vCPUs (AMD EPYC, Intel Xeon).", "r²SCAN+rVV10 elastic constants in VASP, 6 runs (99 to 102 atoms): 529 to 1,018 s each on 16 vCPUs (AMD EPYC, Intel Xeon).", "HSE06 levels in VASP, 4 runs (99 atoms): 90 to 149 s each on 16 vCPUs (AMD EPYC, Intel Xeon).", "r²SCAN optical spectrum in VASP, 4 runs (99 atoms): 384 to 457 s each on 16 vCPUs (AMD EPYC, Intel Xeon)."]}